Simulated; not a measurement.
{"formula": "C20H16N4O4", "space_group": "P-1", "property": "relaxed structure and formation energy", "method": {"name": "r²SCAN+rVV10", "program": "dft", "known_error": "On molecular and organic crystals with hydrogen in our tests, none with a Hubbard U, it put 14 formation energies 0.1 eV per atom below their measured enthalpies, and made volumes 5% too small, on average. Its competing phases and elements may have used any of our builds. Put on one zero, their energies agreed within 0.13 meV per atom in nine of ten, but about one magnetic run in fifty ended in another state."}, "notes": ["The hull is built from a list of measured and predicted phases of these elements, in the same method. Most of those were relaxed by a learned potential and then loosely by DFT, which in a few left the potential's cell as it was.", "The formation energy leaves out zero-point energy, which matters with so much hydrogen, and in our tests those of compounds rich in N–H bonds lay 0.06 to 0.19 eV per atom below their measured enthalpies.", "The cohesive energy is relative to free atoms, and not to free molecules.", "An organic compound can lie far above the hull and still keep, since its bonds change only over high barriers.", "The groups are judged by their atoms' distances, and leave out bonds to metals.", "A label such as C1 counts that element's sites, in the structure's order.", "The formation energy is relative to graphite, H₂ molecules, O₂ molecules and N₂ molecules.", "Our list of phases has no other structure of this formula, so none was compared."], "caution": "Some of these results are doubtful; see the notes after them.", "values": {"formation_energy_eV_per_atom": -0.164, "energy_above_hull_meV_per_atom": 234, "cohesive_energy_eV_per_atom": 5.21, "band_gap_eV": 1.9, "gap_is_direct": false, "least_direct_gap_eV": 1.92, "density_g_per_cm3": 1.6, "volume_Å3_per_atom": 8.88, "magnetic_order": "none", "covalent_groups_of_non_metals_per_formula_unit": {"C16H16N4": 1, "C4O4": 1}, "dimensions_of_bonding": 0, "is_polar": false, "nearest_neighbours_Å": {"H–N": 1.05, "C–H": 1.08, "C–O": 1.25, "C–N": 1.34, "C–C": 1.37}, "neighbours": {"C1": "2 C at 1.40 Å and 1 N at 1.41 Å", "C2, C3, C6, C9 and C10": "1 H at 1.08 Å and 2 C at 1.37 to 1.41 Å (C–C–C 117 to 121°)", "C4": "2 N at 1.34 and 1.36 Å and 1 C at 1.41 Å", "C5": "1 H at 1.08 Å, 1 N at 1.35 Å and 1 C at 1.37 Å (N–C–C 122°)", "C7 and C8": "1 O at 1.25 Å and 2 C at 1.47 Å", "H1 and H2": "1 N at 1.05 to 1.08 Å, facing 1 O at 1.56 to 1.63 Å (N–H···O 161 to 165°)", "H3, H4, H5, H6, H7 and H8": "1 C at 1.08 Å", "O1 and O2": "1 C at 1.25 Å", "N1 and N2": "1 H at 1.05 to 1.08 Å and 2 C at 1.34 to 1.41 Å (C–N–C 123 to 126°)"}, "lowest_mixture_of_other_formulas": [{"formula": "C", "share_of_atoms": 0.432}, {"formula": "NH3·H2O", "space_group": "Pbca", "share_of_atoms": 0.318, "formation_energy_eV_per_atom": -0.675}, {"formula": "NH4CH2O2N", "space_group": "Ibam", "share_of_atoms": 0.25, "formation_energy_eV_per_atom": -0.731, "structure_is_from": "the Materials Project"}], "energy_above_that_mixture_meV_per_atom": 234}, "measured": ["Measured at 100 K: a = 3.842 Å, b = 9.062 Å, c = 12.098 Å, α = 87.23°, β = 81.25° and γ = 78.18° (Bensemann et al., Organic & Biomolecular Chemistry, 2003; COD 7150492). The relaxed volume is 4.1% smaller. In the measured cell, the relaxed fractional coordinates put every atom but H within 0.07 Å of its measured place, and every H within 0.19 Å. A measured place of H is often rough, above all where it was found with X-rays, which hardly see H and put it too near the atom that it is bonded to.", "Measured: volume 9.26 Å³/atom (100 K, diffraction)."], "structure": {"cell": {"a": 3.72, "b": 8.952, "c": 12.06, "alpha": 87.01, "beta": 81.76, "gamma": 79.51}, "sites": [["C", "2i", 0.0189, 0.4177, 0.4031], ["C", "2i", 0.0796, 0.6457, 0.4912], ["C", "2i", 0.0964, 0.565, 0.395], ["C", "2i", 0.1753, 0.1966, 0.2827], ["C", "2i", 0.2763, 0.9985, 0.1521], ["C", "2i", 0.3776, 0.0964, 0.355], ["C", "2i", 0.3738, 0.6126, 0.9928], ["C", "2i", 0.4199, 0.478, 0.9244], ["C", "2i", 0.4775, 0.0501, 0.6769], ["C", "2i", 0.4719, 0.8972, 0.2201], ["H", "2i", 0.0164, 0.7912, 0.8773], ["H", "2i", 0.0904, 0.5886, 0.7608], ["H", "2i", 0.1544, 0.7577, 0.4839], ["H", "2i", 0.1814, 0.6128, 0.313], ["H", "2i", 0.2221, 0.9677, 0.0713], ["H", "2i", 0.3143, 0.1256, 0.6224], ["H", "2i", 0.4183, 0.2181, 0.8062], ["H", "2i", 0.4257, 0.1384, 0.433], ["O", "2i", 0.2188, 0.7481, 0.9818], ["O", "2i", 0.3204, 0.4545, 0.833], ["N", "2i", 0.0247, 0.3422, 0.3031], ["N", "2i", 0.1353, 0.1419, 0.1831]], "relaxed_in": "r²SCAN+rVV10", "before_relaxation": {"source": "a measured one from the Crystallography Open Database", "space_group": "P-1", "cell": {"a": 3.842, "b": 9.062, "c": 12.098, "alpha": 87.23, "beta": 81.25, "gamma": 78.18}, "sites": [["C", "2i", 0.0121, 0.4186, 0.404], ["C", "2i", 0.0908, 0.6408, 0.4913], ["C", "2i", 0.1027, 0.5613, 0.3951], ["C", "2i", 0.1701, 0.1981, 0.2822], ["C", "2i", 0.2771, 0.9982, 0.1536], ["C", "2i", 0.3773, 0.1006, 0.3539], ["C", "2i", 0.3802, 0.6114, 0.991], ["C", "2i", 0.4218, 0.4768, 0.9255], ["C", "2i", 0.4731, 0.0449, 0.6771], ["C", "2i", 0.4757, 0.9004, 0.2212], ["H", "2i", 0.019, 0.794, 0.875], ["H", "2i", 0.1021, 0.5954, 0.7535], ["H", "2i", 0.1583, 0.7374, 0.4879], ["H", "2i", 0.1726, 0.6004, 0.3217], ["H", "2i", 0.2203, 0.9707, 0.0838], ["H", "2i", 0.3304, 0.1098, 0.6287], ["H", "2i", 0.4164, 0.201, 0.8009], ["H", "2i", 0.4233, 0.1411, 0.4209], ["O", "2i", 0.2319, 0.7485, 0.9778], ["O", "2i", 0.3227, 0.451, 0.8345], ["N", "2i", 0.0129, 0.3434, 0.3028], ["N", "2i", 0.1283, 0.1425, 0.1837]]}}, "notes_on_the_results": {"notes": ["DFT reaches this structure both by itself and after a learned potential has taken the relaxation's first steps. No distortion of lower symmetry was looked for, except any that an order of spins or orbitals brings, so the crystal may be unstable against one.", "The strongest bonds, judged by their lengths, form separate C₁₆H₁₆N₄ and C₄O₄ groups, and the shortest contact between those is H–O at 1.56 Å. Between atoms other than H it is O–N at 2.60 Å.", "No moments survive from a start with parallel spins.", "The band gap is indirect, from the zone-boundary point k = (0.5, 0.5, 0.5) to the zone-boundary point k = (0, 0, 0.5). The least direct gap lies at Γ. Here k is in the reciprocal axes of the conventional cell.", "In our tests on crystals of molecules, so narrow a gap in r²SCAN+rVV10 was typically 25 to 40% narrower than HSE06's, which may itself be too narrow."]}, "run_times": {"relaxation_and_ground_state": ["The learned potential PET-MAD, first guess at the structure, which DFT may not use (44 atoms): 21 s on 4 vCPUs (Intel Xeon).", "r²SCAN+rVV10 single point, 2 runs (44 atoms, 24 k-points, spin-polarised): 11 to 12 s each on 16 vCPUs (AMD EPYC).", "r²SCAN+rVV10 relaxation, 5 runs (44 atoms): from 7 s (24 k-points, 2 steps) to 27 s (24 k-points, 14 steps) on 16 vCPUs (AMD EPYC), summing to 85 s.", "r²SCAN+rVV10 single point with band energies, 2 runs (44 atoms, 24 k-points): 13 s (bands at 53 k-points) and 16 s (bands at 110 k-points) on 16 vCPUs (AMD EPYC).", "Together these used 38 vCPU-minutes."]}}